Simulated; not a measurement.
{"formula": "CsPrSiO4", "space_group": "P2_1/m", "property": "effective masses", "method": {"name": "r²SCAN without spin–orbit coupling or phonons, as the bare bands' conductivity masses, averaged over each edge's carriers at 300 K", "program": "Our DFT code and BoltzTraP2 26.3.1"}, "notes": ["A carrier's mass is the harmonic mean over directions.", "The distance to the next band is the least at one k-point, among the states within 0.1 eV of the edge.", "Real 4f levels, which are left out, can lie within the gap, and then take the place of a band edge.", "Coordinates of k are in the reciprocal axes of the conventional cell.", "The remaining notes are on the crystal's structure and ground state.", "Pr is calculated as trivalent, with its 4f electrons held in the core, so their moment and levels are left out. Its PAW file is pslibrary's, regenerated with an added f projector that was set by agreement with VASP.", "Pr's filled 4f level can really lie above the anions' bands, and narrow the gap greatly.", "The gap in r²SCAN is usually too narrow, unless a real 4f level lies inside it."], "caution": "Some of these results are doubtful; see the notes after them.", "structure": {"cell": {"a": 5.843, "b": 5.709, "c": 8.055, "beta": 107.15}, "sites": [["Cs", "2e", 0.2082, 0.25, 0.4323], ["Pr", "2e", 0.2689, 0.25, 0.952], ["Si", "2e", 0.7282, 0.25, 0.843], ["O", "2e", 0.898, 0.25, 0.7161], ["O", "2e", 0.9056, 0.25, 0.0436], ["O", "4f", 0.4528, 0.5248, 0.1779]], "relaxed_in": "r²SCAN", "starting_structure": "a calculated one from the Alexandria database"}, "values": {"electron_mass_mₑ": 0.63, "electron_masses_by_direction_mₑ": {"along b": 0.53, "at 17° from c": 0.63, "at 17° from the normal to the bc plane": 0.79}, "electron_density_of_states_mass_mₑ": 0.6, "effective_density_of_conduction_states_at_300_K_per_cm3": 1.2e+19, "conduction_bottom_at": "Γ", "distance_to_the_next_conduction_band_eV": 0.27, "hole_mass_mₑ": 12, "hole_masses_by_direction_mₑ": {"along b": 7.9, "at 7° from the normal to the bc plane": 11, "at 7° from c": 29}, "hole_density_of_states_mass_mₑ": 17, "effective_density_of_valence_states_at_300_K_per_cm3": 1.7e+21, "valence_top_at": "near k = (0.49, 0.45, −0.45)", "distance_to_the_next_valence_band_eV": 0.0}, "ground_state": {"method": "r²SCAN", "program": "our DFT code", "energy_above_hull_meV_per_atom": 15, "magnetic_order_without_4f_moments": "none"}, "notes_on_the_results": {"notes": ["HSE06 puts the valence top at zone-boundary point k = (0, 0, 0.5), so the holes' masses may differ from these."], "on_the_method": {"known_error": "We have no test on bands as narrow as its holes', whose masses depend strongly on the functional, and whose real carriers often hop as small polarons."}}, "run_times": {"this_property": ["Our DFT code, r²SCAN single point with band energies, 5 runs (14 atoms, 36 k-points): from 8 s (bands at 66 k-points) to 21 s (bands at 320 k-points) on 16 vCPUs (Intel Xeon), summing to 70 s.", "Our DFT code, r²SCAN single point with band energies (14 atoms, 36 k-points, bands at 1 k-point): 10 s on 4 vCPUs (Intel Xeon).", "BoltzTraP2, band interpolation and Boltzmann transport (14 atoms, 7 bands, 582 irreducible k-points): 6 s on 4 vCPUs (AMD EPYC).", "Together these used 20 vCPU-minutes."]}}